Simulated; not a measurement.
{"formula": "K2Li(NH2)3", "space_group": "P4_2/m", "property": "large polarons", "method": {"name": "r²SCAN, by Fröhlich's model and Feynman's solution of it, from the band masses, the Born charges and the vibrations at Γ", "program": "dft", "known_error": "In our tests on six simple semiconductors and halides, the electrons' coupling lay within 20% of the value that follows from measurements in five (listed by Devreese, arXiv:cond-mat/0004497) and was half of it in CuCl (whose measured phonon we took from memory), and holes, edges of d or f bands and compounds of Pb, Bi or Po weren't tested."}, "notes": ["Masses are in electron masses, at the polar phonons' energy from each band edge, and α is the Fröhlich coupling. The model leaves out short-range forces, which can trap a carrier whatever its α.", "The remaining notes are on the crystal's structure and ground state.", "The gap in r²SCAN is typically 20 to 30% too narrow, by our tests."], "structure": {"cell": {"a": 6.843, "c": 11.667}, "sites": [["K", "2a", 0, 0, 0], ["K", "2f", 0.5, 0.5, 0.25], ["K", "4i", 0, 0.5, 0.1531], ["Li", "4j", 0.3613, 0.3503, 0], ["N", "4j", 0.2979, 0.6457, 0], ["N", "8k", 0.1968, 0.7157, 0.3511], ["H", "8k", 0.0648, 0.6563, 0.3731], ["H", "8k", 0.1585, 0.8181, 0.2913], ["H", "8k", 0.2635, 0.3231, 0.4319]], "relaxed_in": "r²SCAN", "starting_structure": "a measured one from the Crystallography Open Database"}, "values": {"electron_frohlich_coupling": 4.24, "electron_polaron_binding_meV": 175, "electron_polaron_mass_m_e": 1.5, "hole_frohlich_coupling": null, "hole_polaron_binding_meV": null, "hole_polaron_mass_m_e": null, "mean_longitudinal_polar_phonon_meV": 39}, "ground_state": {"method": "r²SCAN", "program": "dft", "energy_above_hull_meV_per_atom": 2, "magnetic_order": "none"}, "notes_on_the_results": {"notes": ["ε∞ is 2.53 and ε₀ is 10.9, and 1/ε∞ − 1/ε₀, as a mean over directions, is 0.303. The longitudinal polar modes that screen most lie between 21 and 63 meV. One mean stands for them only roughly.", "Electrons, at Γ: the conductivity mass is 0.53, and α uses ⟨√m⟩² = 0.52. Summed over the polar modes, α is 4.24, and with a mean phonon of 39 meV the length √(ħ/2mω) is 13.7 Å. The polaron is bound by 175 meV, and its mass is 1.5.", "Holes, at X: the conductivity mass is 15, and α uses ⟨√m⟩² = 16. Summed over the polar modes, α is 23.55, and with a mean phonon of 39 meV the length √(ħ/2mω) is 2.5 Å. The polaron is bound by 2380 meV, and its mass is 110000. With the band's anisotropy, the coupling adds to the polaron's mass, to first order, as α = 28.17 would in a round band. By direction and band, the masses run from about 5.6 to 130 or more, so one mass stands for them only roughly. The polaron's binding and mass are unsure, since so strongly coupled a carrier may well trap itself and hop, which a large polaron's model doesn't describe. The conductivity mass and the polaron's mass are unsure, since they depend on how the band is interpolated and averaged between the calculated directions. None of these numbers for the holes counts as a value, since in some directions their band turns back short of the energy at which its mass is fitted, so that the fitted masses jump from one direction to the next, and since in r²SCAN another valley at M, or a flat stretch of the band, lies within 0.05 eV of their edge, and the model leaves that out.", "Each band within 0.12 eV of an edge is calculated out to 0.4 Å⁻¹ from it, and interpolated smoothly between the calculated directions. The conductivity mass is from the carriers' mean squared speed in those bands, by Boltzmann's weights. Their kT is set to two fifths of the phonons' energy, so that a parabolic band's current would be carried at that energy.", "For the coupling and the range of masses, a band is taken as a parabola in each direction, which understates α and the polaron's mass where it flattens further out. Where it doesn't reach the phonons' energy, the parabola is fitted where it comes nearest to that, and is rough. In the coupling, a split-off band counts by its Boltzmann factor at 300 K, or is left out if it's over 0.04 eV away and flat in some direction. A polaron's mass is the conductivity mass times the factor that Feynman's whole solution gives for the ellipsoid that best fits its band."]}, "run_times": {"this_property": ["r²SCAN DFPT Γ-point phonons, permittivity and Born charges with their ground state (48 atoms, 36 k-points, further k-points of its own for the field's response): 1.7 min on 16 vCPUs (AMD EPYC).", "r²SCAN single point with band energies, 2 runs (48 atoms, 16 k-points): 9 s (bands at 49 k-points) and 13 s (bands at 91 k-points) on 16 vCPUs (AMD EPYC).", "r²SCAN single point with band energies, 2 runs (48 atoms, 16 k-points, bands at 3 k-points): 17 to 18 s each on 4 vCPUs (Intel Xeon).", "Together these used 35 vCPU-minutes."]}}